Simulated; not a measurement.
{"formula": "Sn(PF6)F", "space_group": "P1", "property": "relaxed structure and formation energy", "method": {"name": "r²SCAN+rVV10", "program": "dft", "known_error": "On crystals of molecules or chains in our tests, it missed measured formation enthalpies by 0.07 eV per atom and volumes by 3% on average; but in 131 F-rich crystals, r²SCAN+rVV10, mostly without a U, made every volume smaller than the measured one, by 6% on average. Its competing phases and elements may have used any of our builds. Put on one zero, their energies agreed within 0.13 meV per atom in nine of ten, but about one magnetic run in fifty ended in another state."}, "notes": ["A learned potential took the relaxation's first steps, and DFT finished it. No distortion of lower symmetry was looked for, except any that an order of spins or orbitals brings, so the crystal may be unstable against one.", "The values with spin–orbit coupling rest on a further run, with no atom moved. All the others leave it out.", "The hull is built from a list of measured and predicted phases of these elements, in the same method. Most of those were relaxed by a learned potential and then loosely by DFT, which in a few left the potential's cell as it was.", "A label such as Sn1 counts that element's sites, in the structure's order.", "The formation energy is relative to grey Sn, black P (measured enthalpies usually start from red P or else from white P, which lies higher) and F₂ molecules.", "Our list of phases has no other structure of this formula, so none was compared.", "The gap of a halide in r²SCAN+rVV10 is typically 25 to 35% too narrow, by our tests."], "values": {"formation_energy_eV_per_atom": -2.741, "energy_above_hull_meV_per_atom": 0, "cohesive_energy_eV_per_atom": 4.21, "band_gap_eV": 5.42, "gap_is_direct": false, "least_direct_gap_eV": 5.44, "density_g_per_cm3": 4.23, "volume_Å3_per_atom": 12.33, "magnetic_order": "none", "formation_energy_with_spin_orbit_eV_per_atom": -2.736, "band_gap_with_spin_orbit_eV": 5.37, "least_direct_gap_with_spin_orbit_eV": 5.39, "dimensions_of_bonding": 1, "is_polar": true, "nearest_neighbours_Å": {"P–F": 1.59, "Sn–F": 2.14}, "neighbours": {"Sn1": "6 F (2 at 2.15 to 2.17 and 4 at 2.55 to 2.82 Å, the nearest two 76° apart) [1 more F at 2.91 Å]", "Sn2": "8 F (2 at 2.14 to 2.18 and 6 at 2.45 to 2.92 Å, the nearest two 76° apart) [1 more F at 3.03 Å]", "P1 and P2": "6 F at 1.59 to 1.65 Å", "F1, F2, F5, F10 and F13": "1 P at 1.61 to 1.65 Å and 1 Sn at 2.45 to 2.71 Å (P–F–Sn 133 to 154°)", "F3, F4, F6, F11 and F12": "1 P at 1.59 to 1.61 Å", "F7 and F14": "2 Sn at 2.14 to 2.18 Å (126° apart)", "F8 and F9": "1 P at 1.61 Å and 1 Sn at 2.82 to 2.83 Å (P–F–Sn 114 to 155°)"}, "shortest_distances_of_other_pairs_Å": {"Sn–Sn": 3.84}, "lowest_mixture_of_other_formulas": [{"formula": "PF5", "space_group": "P6_3/mmc", "share_of_atoms": 0.578, "formation_energy_eV_per_atom": -2.827, "structure_is_from": "the Materials Project"}, {"formula": "Sn3F8", "space_group": "P2_1/c", "share_of_atoms": 0.407, "formation_energy_eV_per_atom": -2.616, "structure_is_from": "the Materials Project"}, {"formula": "P", "share_of_atoms": 0.015}], "energy_above_that_mixture_meV_per_atom": -42}, "structure": {"cell": {"a": 4.697, "b": 6.998, "c": 7.218, "alpha": 105.32, "beta": 103.42, "gamma": 90.5}, "sites": [["Sn", "1a", 0, 0, 0], ["Sn", "1a", 0.3491, 0.6933, 0.597], ["P", "1a", 0.5954, 0.5394, 0.0864], ["P", "1a", 0.887, 0.158, 0.5167], ["F", "1a", 0.0279, 0.9495, 0.4279], ["F", "1a", 0.0847, 0.1621, 0.7375], ["F", "1a", 0.1533, 0.2774, 0.4795], ["F", "1a", 0.3365, 0.4197, 0.1269], ["F", "1a", 0.3923, 0.5331, 0.8649], ["F", "1a", 0.4656, 0.7466, 0.1751], ["F", "1a", 0.5396, 0.9243, 0.868], ["F", "1a", 0.627, 0.0338, 0.5547], ["F", "1a", 0.6955, 0.1438, 0.2962], ["F", "1a", 0.7233, 0.3342, 0.9894], ["F", "1a", 0.7583, 0.3624, 0.6064], ["F", "1a", 0.8007, 0.5497, 0.301], ["F", "1a", 0.8573, 0.6612, 0.0399], ["F", "1a", 0.986, 0.7701, 0.7274]], "relaxed_in": "r²SCAN+rVV10", "before_relaxation": {"source": "a guess, made by putting other elements into another crystal's structure, and relaxing or resizing it with learned potentials", "space_group": "P1", "cell": {"a": 4.775, "b": 7.009, "c": 7.377, "alpha": 104.35, "beta": 102.23, "gamma": 91.05}, "sites": [["Sn", "1a", 0, 0, 0], ["Sn", "1a", 0.3632, 0.7003, 0.6147], ["P", "1a", 0.5989, 0.5422, 0.0888], ["P", "1a", 0.8862, 0.1549, 0.5159], ["F", "1a", 0.0405, 0.9524, 0.4413], ["F", "1a", 0.0582, 0.1636, 0.7368], ["F", "1a", 0.1515, 0.2813, 0.4889], ["F", "1a", 0.3392, 0.4156, 0.1179], ["F", "1a", 0.4171, 0.5356, 0.8676], ["F", "1a", 0.4574, 0.744, 0.1665], ["F", "1a", 0.5483, 0.9335, 0.8684], ["F", "1a", 0.6255, 0.024, 0.544], ["F", "1a", 0.7197, 0.1372, 0.2962], ["F", "1a", 0.7392, 0.3433, 0.9997], ["F", "1a", 0.7411, 0.3534, 0.5923], ["F", "1a", 0.7833, 0.5534, 0.2997], ["F", "1a", 0.8603, 0.6718, 0.0498], ["F", "1a", 0.9969, 0.7699, 0.7397]]}}, "notes_on_the_results": {"notes": ["Through its 6 F, Sn1 shares an edge with 1 Sn, and corners with 1 Sn (Sn–F–Sn 126°) and 4 P. Through its 8 F, Sn2 shares an edge with 1 Sn, and corners with 3 Sn and 5 P. Through its 6 F, P1 shares corners with 4 Sn. Through its 6 F, P2 shares corners with 5 Sn.", "The strongest bonds, judged by their lengths, form chains and separate PF₆ groups, and the shortest contact between those is Sn–F at 2.55 Å.", "No moments survive from a start with parallel spins.", "The band gap is indirect, from Γ to the zone-boundary point k = (0, 0.5, −0.5). The least direct gap lies at the zone-boundary point k = (0, 0.5, −0.5). Here k is in the reciprocal axes of the conventional cell."]}, "run_times": {"relaxation_and_ground_state": ["The learned potential PET-MAD, first guess at the structure, which DFT may not use (18 atoms): 15 s on 4 vCPUs (AMD EPYC).", "r²SCAN+rVV10 single point (18 atoms, 45 k-points, spin-polarised): 13 s on 16 vCPUs (AMD EPYC).", "r²SCAN+rVV10 single point (18 atoms, 36 k-points): 15 s on 4 vCPUs (AMD EPYC).", "r²SCAN+rVV10 relaxation, 2 runs (18 atoms): 18 s (45 k-points, 8 steps) and 21 s (200 k-points, 2 steps) on 16 vCPUs (AMD EPYC).", "r²SCAN+rVV10 single point with band energies, 3 runs (18 atoms, 45 k-points): from 9 s (bands at 30 k-points) to 25 s (bands at 170 k-points) on 16 vCPUs (AMD EPYC), summing to 46 s.", "r²SCAN+rVV10+SOC single point with band energies (18 atoms, 36 k-points, bands at 14 k-points): 20 s on 16 vCPUs (AMD EPYC).", "Together these used 33 vCPU-minutes."]}}